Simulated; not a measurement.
{"step": "CH3NH2* → CH3NH* + H*", "face": "W(110)", "about": "Part of a network of reactions for the thermal atomic layer deposition of W on itself. The slab was cut from the crystal at rev-vdW-DF2's lattice (a = 3.172 Å), and is 6.7 Å thick, with its lowest 50% of atoms held. In rev-vdW-DF2's tests of this slab with Cl, CO and an adatom, a finer k-mesh than the energies' moved an energy of adsorption by up to 0.04 eV (2.1%), a wider cell (where the site was the same) by 0.010 eV (0.5%), and more held layers by 0.02 eV (0.8%), where the percentages are of those energies' mean size.", "method": "Plane-wave PAW DFT in our DFT code. rev-vdW-DF2 made the structures and vibrations, from starts that learned potentials proposed, and r²SCAN+rVV10, optB88-vdW and RPBE are single points on those structures. optB88-vdW is close kin to rev-vdW-DF2, so their agreement shows little, and RPBE has no dispersion, so it binds large fragments too weakly. A star marks what is adsorbed. Each fragment is alone in its cell on a clean face, where a film that grows is crowded and rough. Energies are electronic, with no zero-point energy unless they say so. The slab is W64, with its lowest 32 atoms held, in a cell of 1.14 nm² by 25 Å, with a dipole correction. Its k-mesh is 3×3 for structures and 3×3 for energies, which are extrapolated from a Gaussian smearing of 0.2 eV. Each energy had a search for lower electronic states. rev-vdW-DF2's also tested for a magnet, and the other methods have spin only where it found one. Wavenumbers are with the slab held still, so by the reduced mass the stretch of a bond to one of its atoms is too low, by up to about half where that atom is much the lighter. Reactants and products are each at their lowest found, and apart, from runs that aren't among those timed here. Free molecules and solids were relaxed in rev-vdW-DF2 too, in cells and meshes of their own, and each method has one cutoff for them and the slab. Atoms count as bonded within 1.22 times the sum of their covalent radii plus 0.1 Å, and hollows of different stacking aren't told apart.", "search": "The learned potential PET-MAD began 18 scans and 40 guesses with the bonds half made, and refined the lowest, which it also tried at 24 other places. Another learned potential climbed from 32 copies of the lowest tops. DFT tried 3 of the lowest paths, and a lower one may exist. Moves between sites and conformers are taken to be faster than the step. One calculator jumped between all these structures, which is the likely cause of any warning on its trajectory's energy.", "known_errors": ["Against 15 barriers of small molecules on Ru, Rh, Ir and NiAl, derived from measurements (three are those of functionals that match molecular beams, one of them RPBE), the mean absolute error was 0.41 eV (46% of the mean size) in rev-vdW-DF2, 0.50 (55%) in r²SCAN+rVV10, 0.35 (39%) in optB88-vdW and 0.16 (18%) in RPBE. On average rev-vdW-DF2 put the 7 from the gas 0.56 eV (77%) too low, the 5 splittings on the surface 0.29 eV (31%) too low and the 3 recombinations 0.28 eV (22%) too high. In rev-vdW-DF2, 29 differences between them of over 0.2 eV (0.87 on average) were 58% off, and 86% had the right sign. So rev-vdW-DF2 missed our pass mark (0.2 eV and 25%, with differences under 50% off and 85% right in sign). RPBE met it. Trends between faces are barely tested. No measured case had a halogen, a precursor or a large ligand, or was on Mo or a silicide.", "A random 162 steps were searched again on PET-MAD alone, about three times as hard and from another seed. In rev-vdW-DF2 its top was over 0.1 eV lower (about 14% of a typical barrier) in 24, and that much higher in 11. Only 10 of the lower ones were converged saddles that lead to the products, and those were at most 0.5 eV lower.", "As a test of the program alone, VASP made r²SCAN+rVV10 single points on the same structures for 1099 steps of smaller fragments without spin. Its barriers differed from our DFT code's by a mean 0.004 eV (0.6% of their mean size), and by at most 0.03."], "outcome": "The top is a saddle that was converged on DFT's forces, with a negative curvature along its mode. DFT relaxations from its two sides gave the structures before and after it. Those could stop at 0.05 eV/Å, so either may be a shelf and no true minimum.", "top_above_the_reactants_eV": {"rev-vdW-DF2": 0.84, "r²SCAN+rVV10": 0.85, "optB88-vdW": 0.91, "RPBE": 1.0, "range": "0.16 eV, 18% of their mean size (0.07 eV without RPBE)"}, "top_above_the_free_molecule_eV": {"rev-vdW-DF2": -0.55, "r²SCAN+rVV10": -0.68, "optB88-vdW": -0.49, "RPBE": 0.23, "range": "0.91 eV, 187% of their mean size (0.19 eV without RPBE)", "signs": "differ, but only by RPBE's"}, "reaction_energy_eV": {"rev-vdW-DF2": -0.83, "r²SCAN+rVV10": -0.96, "optB88-vdW": -0.79, "RPBE": -0.65, "range": "0.31 eV, 38% of their mean size (0.17 eV without RPBE)", "signs": "agree"}, "rates": {"about": "By transition-state theory, at kT/h over the highest in free energy of the top and the two sides, with no tunnelling, diffusion or count of equivalent paths. Where two fragments meet, a constant is per site, and is to be multiplied by both coverages. The adsorbate's atoms vibrate harmonically on a rigid slab, with imaginary modes and those under 50 cm⁻¹ raised to that, which understates the entropy of what is loosely bound.", "°C": [200, 300, 400], "forward": {"rev-vdW-DF2_zero_point_change_to_the_top_eV": -0.2, "rev-vdW-DF2_prefactor_over_the_top_at_300_°C_per_s": "3.1e+12", "log10_rate_constant_per_s": {"rev-vdW-DF2": [5.6, 6.8, 7.7], "r²SCAN+rVV10": [5.5, 6.8, 7.7], "optB88-vdW": [4.9, 6.2, 7.2], "RPBE": [3.9, 5.5, 6.6], "range": [1.7, 1.3, 1.1], "range_without_RPBE": [0.7, 0.6, 0.5]}}, "backward": {"rev-vdW-DF2_zero_point_change_to_the_top_eV": -0.03, "rev-vdW-DF2_prefactor_over_the_top_at_300_°C_per_s": "1.9e+13", "log10_rate_constant_per_s": {"rev-vdW-DF2": [-4.4, -1.3, 1.0], "r²SCAN+rVV10": [-5.8, -2.4, 0.0], "optB88-vdW": [-4.6, -1.5, 0.8], "RPBE": [-4.0, -0.9, 1.2], "range": [1.8, 1.5, 1.2], "range_without_RPBE": [1.4, 1.1, 1.0]}}, "from_the_gas": {"about": "Of an ideal gas that is trapped at every collision, and then either leaves or takes this step, on 15 sites a nm².", "collisions_per_site_and_s_at_10_Pa": [14000.0, 13000.0, 12000.0], "log10_chance_per_collision": {"rev-vdW-DF2": [0.0, 0.0, 0.0], "r²SCAN+rVV10": [0.0, 0.0, 0.0], "optB88-vdW": [0.0, 0.0, -0.1], "RPBE": [-5.5, -5.1, -4.8], "range": [5.5, 5.1, 4.8], "range_without_RPBE": [0.0, 0.0, 0.1]}}}, "in_rev-vdW-DF2": {"apart": {"CH3NH2*": "N to 1 W", "CH3NH*": "N to 2 W", "H*": "H to 3 W"}, "along_the_path": {"before": {"eV_against_the_top_on_the_structures_mesh": -0.85, "parting_N5–H6_Å": 1.03, "bonded": "N to 1 W"}, "top": {"eV_against_the_top_on_the_structures_mesh": 0.0, "parting_N5–H6_Å": 1.33, "bonded": "N to 2 W; H to 1 W"}, "after": {"eV_against_the_top_on_the_structures_mesh": -1.66, "parting_N5–H6_Å": 2.82, "bonded": "N to 2 W; H to 2 W"}}, "at_the_top": {"bonds_to_the_slab_Å": {"N5–W(s)": [2.25, 2.43], "H6–W(s)": [1.92]}, "own_bonds_Å": {"C1–H2": 1.1, "C1–H3": 1.1, "C1–H4": 1.1, "C1–N5": 1.49, "N5–H6": 1.33, "N5–H7": 1.03}, "bader_charge_e": -0.29, "bader_charges_e": {"C1": 0.29, "H2": 0.02, "H3": 0.01, "H4": 0.03, "N5": -1.07, "H6": 0.06, "H7": 0.36}, "work_function_eV": {"clean": 5.02, "with_it": 4.37}, "d_band_centre_of_the_bonded_atoms_when_clean_eV": 0.0, "largest_move_of_a_slab_atom_Å": 0.1, "wavenumbers_cm-1": "1259i 93 111 142 239 267 396 581 940 970 1074 1106 1300 1386 1414 1424 1582 2924 2993 3015 3255", "structure_Å": "C1 0.00 0.00 3.05; H2 0.86 -0.27 3.69; H3 0.16 1.01 2.64; H4 -0.92 0.01 3.65; N5 -0.14 -0.98 1.94; H6 0.96 -1.67 1.67; H7 -0.53 -1.85 2.33; W(s) -1.40 -0.69 0.09; W(s) 1.34 -0.75 0.03"}}, "notes": ["No barrier was sought between the gas and its adsorbed state."], "run_times": ["a search for a fragment's poses with the learned potential PET-MAD (71 atoms): 98 s on 16 vCPUs (AMD EPYC).", "a search for a step's saddles with the learned potential PET-MAD (71 atoms): 1,056 s on 16 vCPUs (AMD EPYC).", "rev-vdW-DF2 search for a saddle and its ends in our DFT code, with the learned potential PET-MAD choosing the steps (71 atoms): 1,493 s on 16 vCPUs (AMD EPYC).", "rev-vdW-DF2 relaxation of a slab in our DFT code (64 atoms): 78 s on 16 vCPUs (Intel Xeon).", "rev-vdW-DF2 single point on a slab in our DFT code, with a search for lower electronic states, 3 runs (64 to 71 atoms): 122 to 322 s each on 16 vCPUs (AMD EPYC, Intel Xeon).", "r²SCAN+rVV10 single point on a slab in our DFT code, with a search for lower electronic states, 2 runs (64 to 71 atoms): 151 to 542 s each on 16 vCPUs (AMD EPYC, Intel Xeon).", "optB88-vdW single point on a slab in our DFT code, with a search for lower electronic states, 2 runs (64 to 71 atoms): 45 to 53 s each on 16 vCPUs (AMD EPYC).", "RPBE single point on a slab in our DFT code, with a search for lower electronic states, 2 runs (64 to 71 atoms): 29 to 56 s each on 16 vCPUs (AMD EPYC).", "searches for saddles and their ends with a learned potential, and not DFT (71 atoms): 12 s on one shared H100.", "rev-vdW-DF2 force constants of an adsorbate by finite differences in our DFT code, 2 runs (71 atoms): 419 to 870 s each on 16 vCPUs (AMD EPYC)."]}